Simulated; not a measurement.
{"series": "On fluorinated monoclinic HfO₂(-111), with 18.3 F per nm², one Hf atom takes one acnac after another", "what_changes": "their number", "about": "These values are gathered from the members' own records, and the series may have further members that aren't given here. A pair of members is compared in the methods that have both. The methods disagree on it if two put it in opposite orders, each by more than any stated margin, and it's otherwise too close to tell if one is within that margin. Signs are counted likewise. A percentage is null where the mean size is within the margin. Agreement between methods doesn't show that they're right.", "quantities": [{"quantity": "the energy to take up the last ligand from its acid, in eV", "methods_and_checks": ["A model of a step in thermal atomic layer etching. Materials and reagents are varied systematically, so this pair needn't be a known or workable etch. Each value is the energy of its equation's right side less the left, so a large positive one is a very unfavourable step. What isn't in square brackets is a gas. Each gas is the one written molecule, though some would condense or form dimers, as those of Al and Ga do strongly. Plane-wave PAW DFT, with no zero-point terms. Learned potentials proposed the structures, r²SCAN+rVV10 converged them, and any other method is a single point on those. RPBE has no dispersion term, so can put a state that dispersion binds, as it does a large adsorbed molecule, far too high. This sort missed our check against the temperatures at which chlorosilanes and TiCl₄ begin to etch fluoride powders, which tests only an order. Over 17 cases, the energy of an atom's whole removal from one flat face in r²SCAN+rVV10 put 28 of 38 like pairs (74%) in the measured order, where the mark was 75% and chance gives 50%. Those cases rest on seven slabs, and no other ligand or sort of surface was tested. With two or more ligands on the atom, one search alone can miss a far lower form. "], "members": [{"member": "1", "note": "[surface] + Hacnac → [Hf with 1 acnac] + HF. It starts from a rebuilt surface, 1.19 eV below the prepared one in r²SCAN+rVV10, in which the Hf atom has already come out onto the surface, 6.3 Å from its site, and has 6 F as neighbours. An O and an F have also traded sites 8 Å from that atom, which gives 0.2 eV of that gain. With 1 acnac, 1 of the surface's own O has changed site. That state's energy includes this, on which the methods can differ much. acnac is 4-iminopent-2-en-2-olate. The whole face can rebuild to a lower form. Its own record lists a doubt.", "r²SCAN+rVV10": -1.07, "HSE06-D3(BJ)": -1.1, "rev-vdW-DF2": -0.71, "RPBE": 0.7, "ωB97M-V": -1.14}, {"member": "2", "note": "[Hf with 1 acnac] + Hacnac → [Hf with 2 acnac] + HF. It starts from a rebuilt surface, 1.19 eV below the prepared one in r²SCAN+rVV10, in which the Hf atom has already come out onto the surface, 6.3 Å from its site, and has 6 F as neighbours. An O and an F have also traded sites 8 Å from that atom, which gives 0.2 eV of that gain. With 1 acnac, 1 of the surface's own O has changed site. That state's energy includes this, on which the methods can differ much. With 2 acnac, 1 of the surface's own O has changed site. That state's energy includes this, on which the methods can differ much. acnac is 4-iminopent-2-en-2-olate. The whole face can rebuild to a lower form. Its own record lists a doubt.", "r²SCAN+rVV10": -0.53, "HSE06-D3(BJ)": -0.66, "rev-vdW-DF2": -0.4, "RPBE": 0.46, "ωB97M-V": -0.63}, {"member": "3", "note": "[Hf with 2 acnac] + Hacnac → [Hf with 3 acnac] + HF. It starts from a rebuilt surface, 1.19 eV below the prepared one in r²SCAN+rVV10, in which the Hf atom has already come out onto the surface, 6.3 Å from its site, and has 6 F as neighbours. An O and an F have also traded sites 8 Å from that atom, which gives 0.2 eV of that gain. With 2 acnac, 1 of the surface's own O has changed site. That state's energy includes this, on which the methods can differ much. With 3 acnac, 1 of the surface's own O has changed site. That state's energy includes this, on which the methods can differ much. acnac is 4-iminopent-2-en-2-olate. The whole face can rebuild to a lower form. Its own record lists a doubt.", "r²SCAN+rVV10": 0.69, "HSE06-D3(BJ)": 0.66, "rev-vdW-DF2": 0.76, "RPBE": 2.04, "ωB97M-V": 0.44}], "agreement": {"margin": 0.03, "all methods but RPBE": {"on_each_member's_sign": {"agree": 3, "disagree": 0}, "on_each_pair's_order": {"agree": 3, "disagree": 0}}, "all methods": {"on_each_member's_sign": {"agree": 1, "disagree": 2}, "on_each_pair's_order": {"agree": 2, "disagree": 1}}, "HSE06-D3(BJ) against r²SCAN+rVV10": {"on_each_member's_sign": {"agree": 3, "disagree": 0}, "on_each_pair's_order": {"agree": 3, "disagree": 0}, "mean_difference": -0.0633, "mean_absolute_difference_as_percent_of_the_mean_size": 8.3, "mean_absolute_difference_in_changes_between_members_as_percent_of_their_mean_size": 5.7}, "rev-vdW-DF2 against r²SCAN+rVV10": {"on_each_member's_sign": {"agree": 3, "disagree": 0}, "on_each_pair's_order": {"agree": 3, "disagree": 0}, "mean_difference": 0.187, "mean_absolute_difference_as_percent_of_the_mean_size": 24.5, "mean_absolute_difference_in_changes_between_members_as_percent_of_their_mean_size": 16.5}, "ωB97M-V against r²SCAN+rVV10": {"on_each_member's_sign": {"agree": 3, "disagree": 0}, "on_each_pair's_order": {"agree": 3, "disagree": 0}, "mean_difference": -0.14, "mean_absolute_difference_as_percent_of_the_mean_size": 18.3, "mean_absolute_difference_in_changes_between_members_as_percent_of_their_mean_size": 10.2}, "RPBE against r²SCAN+rVV10": {"on_each_member's_sign": {"agree": 1, "disagree": 2}, "on_each_pair's_order": {"agree": 2, "disagree": 1}, "mean_difference": 1.37, "mean_absolute_difference_as_percent_of_the_mean_size": 179.5, "mean_absolute_difference_in_changes_between_members_as_percent_of_their_mean_size": 44.3}}}, {"quantity": "the energy for the atom to leave with its ligands, in eV", "methods_and_checks": ["A model of a step in thermal atomic layer etching. Materials and reagents are varied systematically, so this pair needn't be a known or workable etch. Each value is the energy of its equation's right side less the left, so a large positive one is a very unfavourable step. What isn't in square brackets is a gas. Each gas is the one written molecule, though some would condense or form dimers, as those of Al and Ga do strongly. Plane-wave PAW DFT, with no zero-point terms. Learned potentials proposed the structures, r²SCAN+rVV10 converged them, and any other method is a single point on those. RPBE has no dispersion term, so can put a state that dispersion binds, as it does a large adsorbed molecule, far too high. This sort missed our check against the temperatures at which chlorosilanes and TiCl₄ begin to etch fluoride powders, which tests only an order. Over 17 cases, the energy of an atom's whole removal from one flat face in r²SCAN+rVV10 put 28 of 38 like pairs (74%) in the measured order, where the mark was 75% and chance gives 50%. Those cases rest on seven slabs, and no other ligand or sort of surface was tested. With two or more ligands on the atom, one search alone can miss a far lower form. "], "members": [{"member": "1", "note": "[Hf with 1 acnac] → [vacancy] + HfF₃(acnac). It starts from a rebuilt surface, 1.19 eV below the prepared one in r²SCAN+rVV10, in which the Hf atom has already come out onto the surface, 6.3 Å from its site, and has 6 F as neighbours. An O and an F have also traded sites 8 Å from that atom, which gives 0.2 eV of that gain. With 1 acnac, 1 of the surface's own O has changed site. That state's energy includes this, on which the methods can differ much. The whole face can rebuild to a lower form. Its own record lists a doubt.", "r²SCAN+rVV10": 3.6, "HSE06-D3(BJ)": 3.43, "rev-vdW-DF2": 2.76, "RPBE": 0.43, "ωB97M-V": 3.7}, {"member": "2", "note": "[Hf with 2 acnac] → [vacancy] + HfF₂(acnac)₂. It starts from a rebuilt surface, 1.19 eV below the prepared one in r²SCAN+rVV10, in which the Hf atom has already come out onto the surface, 6.3 Å from its site, and has 6 F as neighbours. An O and an F have also traded sites 8 Å from that atom, which gives 0.2 eV of that gain. With 2 acnac, 1 of the surface's own O has changed site. That state's energy includes this, on which the methods can differ much. The whole face can rebuild to a lower form. Its own record lists a doubt.", "r²SCAN+rVV10": 4.12, "HSE06-D3(BJ)": 4.08, "rev-vdW-DF2": 3.24, "RPBE": 0.35, "ωB97M-V": 4.25}, {"member": "3", "note": "[Hf with 3 acnac] → [vacancy] + HfF(acnac)₃. It starts from a rebuilt surface, 1.19 eV below the prepared one in r²SCAN+rVV10, in which the Hf atom has already come out onto the surface, 6.3 Å from its site, and has 6 F as neighbours. An O and an F have also traded sites 8 Å from that atom, which gives 0.2 eV of that gain. With 3 acnac, 1 of the surface's own O has changed site. That state's energy includes this, on which the methods can differ much. The whole face can rebuild to a lower form. Its own record lists a doubt.", "r²SCAN+rVV10": 3.94, "HSE06-D3(BJ)": 3.94, "rev-vdW-DF2": 3.05, "RPBE": -0.66, "ωB97M-V": 4.25}], "agreement": {"margin": 0.03, "all methods but RPBE": {"on_each_member's_sign": {"agree": 3, "disagree": 0}, "on_each_pair's_order": {"agree": 2, "disagree": 0, "too_close_to_tell": 1}}, "all methods": {"on_each_member's_sign": {"agree": 2, "disagree": 1}, "on_each_pair's_order": {"agree": 0, "disagree": 2, "too_close_to_tell": 1}}, "HSE06-D3(BJ) against r²SCAN+rVV10": {"on_each_member's_sign": {"agree": 3, "disagree": 0}, "on_each_pair's_order": {"agree": 3, "disagree": 0}, "mean_difference": -0.07, "mean_absolute_difference_as_percent_of_the_mean_size": 1.8, "mean_absolute_difference_in_changes_between_members_as_percent_of_their_mean_size": 32.7}, "rev-vdW-DF2 against r²SCAN+rVV10": {"on_each_member's_sign": {"agree": 3, "disagree": 0}, "on_each_pair's_order": {"agree": 3, "disagree": 0}, "mean_difference": -0.87, "mean_absolute_difference_as_percent_of_the_mean_size": 22.4, "mean_absolute_difference_in_changes_between_members_as_percent_of_their_mean_size": 9.6}, "ωB97M-V against r²SCAN+rVV10": {"on_each_member's_sign": {"agree": 3, "disagree": 0}, "on_each_pair's_order": {"agree": 2, "disagree": 0, "too_close_to_tell": 1}, "mean_difference": 0.18, "mean_absolute_difference_as_percent_of_the_mean_size": 4.6, "mean_absolute_difference_in_changes_between_members_as_percent_of_their_mean_size": 40.4}, "RPBE against r²SCAN+rVV10": {"on_each_member's_sign": {"agree": 2, "disagree": 1}, "on_each_pair's_order": {"agree": 1, "disagree": 2}, "mean_difference": -3.85, "mean_absolute_difference_as_percent_of_the_mean_size": 99.0, "mean_absolute_difference_in_changes_between_members_as_percent_of_their_mean_size": 275.0}}}, {"quantity": "the energy of the whole removal from this site, in eV", "methods_and_checks": ["A model of a step in thermal atomic layer etching. Materials and reagents are varied systematically, so this pair needn't be a known or workable etch. Each value is the energy of its equation's right side less the left, so a large positive one is a very unfavourable step. What isn't in square brackets is a gas. Each gas is the one written molecule, though some would condense or form dimers, as those of Al and Ga do strongly. Plane-wave PAW DFT, with no zero-point terms. Learned potentials proposed the structures, r²SCAN+rVV10 converged them, and any other method is a single point on those. RPBE has no dispersion term, so can put a state that dispersion binds, as it does a large adsorbed molecule, far too high. This sort missed our check against the temperatures at which chlorosilanes and TiCl₄ begin to etch fluoride powders, which tests only an order. Over 17 cases, the energy of an atom's whole removal from one flat face in r²SCAN+rVV10 put 28 of 38 like pairs (74%) in the measured order, where the mark was 75% and chance gives 50%. Those cases rest on seven slabs, and no other ligand or sort of surface was tested. With two or more ligands on the atom, one search alone can miss a far lower form. "], "members": [{"member": "1", "note": "[surface] + Hacnac → [vacancy] + HfF₃(acnac) + HF. It starts from a rebuilt surface, 1.19 eV below the prepared one in r²SCAN+rVV10, in which the Hf atom has already come out onto the surface, 6.3 Å from its site, and has 6 F as neighbours. An O and an F have also traded sites 8 Å from that atom, which gives 0.2 eV of that gain. The whole face can rebuild to a lower form. Its own record lists a doubt.", "r²SCAN+rVV10": 2.52, "HSE06-D3(BJ)": 2.33, "rev-vdW-DF2": 2.04, "RPBE": 1.13, "ωB97M-V": 2.56}, {"member": "2", "note": "[surface] + 2 Hacnac → [vacancy] + HfF₂(acnac)₂ + 2 HF. It starts from a rebuilt surface, 1.19 eV below the prepared one in r²SCAN+rVV10, in which the Hf atom has already come out onto the surface, 6.3 Å from its site, and has 6 F as neighbours. An O and an F have also traded sites 8 Å from that atom, which gives 0.2 eV of that gain. The whole face can rebuild to a lower form. Its own record lists a doubt.", "r²SCAN+rVV10": 2.52, "HSE06-D3(BJ)": 2.33, "rev-vdW-DF2": 2.14, "RPBE": 1.5, "ωB97M-V": 2.48}, {"member": "3", "note": "[surface] + 3 Hacnac → [vacancy] + HfF(acnac)₃ + 3 HF. It starts from a rebuilt surface, 1.19 eV below the prepared one in r²SCAN+rVV10, in which the Hf atom has already come out onto the surface, 6.3 Å from its site, and has 6 F as neighbours. An O and an F have also traded sites 8 Å from that atom, which gives 0.2 eV of that gain. The whole face can rebuild to a lower form. Its own record lists a doubt.", "r²SCAN+rVV10": 3.04, "HSE06-D3(BJ)": 2.84, "rev-vdW-DF2": 2.7, "RPBE": 2.54, "ωB97M-V": 2.91}], "agreement": {"margin": 0.03, "all methods but RPBE": {"on_each_member's_sign": {"agree": 3, "disagree": 0}, "on_each_pair's_order": {"agree": 2, "disagree": 1}}, "all methods": {"on_each_member's_sign": {"agree": 3, "disagree": 0}, "on_each_pair's_order": {"agree": 2, "disagree": 1}}, "HSE06-D3(BJ) against r²SCAN+rVV10": {"on_each_member's_sign": {"agree": 3, "disagree": 0}, "on_each_pair's_order": {"agree": 2, "disagree": 0, "too_close_to_tell": 1}, "mean_difference": -0.193, "mean_absolute_difference_as_percent_of_the_mean_size": 7.2, "mean_absolute_difference_in_changes_between_members_as_percent_of_their_mean_size": 1.9}, "rev-vdW-DF2 against r²SCAN+rVV10": {"on_each_member's_sign": {"agree": 3, "disagree": 0}, "on_each_pair's_order": {"agree": 2, "disagree": 0, "too_close_to_tell": 1}, "mean_difference": -0.4, "mean_absolute_difference_as_percent_of_the_mean_size": 14.9, "mean_absolute_difference_in_changes_between_members_as_percent_of_their_mean_size": 26.9}, "ωB97M-V against r²SCAN+rVV10": {"on_each_member's_sign": {"agree": 3, "disagree": 0}, "on_each_pair's_order": {"agree": 2, "disagree": 0, "too_close_to_tell": 1}, "mean_difference": -0.0433, "mean_absolute_difference_as_percent_of_the_mean_size": 2.6, "mean_absolute_difference_in_changes_between_members_as_percent_of_their_mean_size": 32.7}, "RPBE against r²SCAN+rVV10": {"on_each_member's_sign": {"agree": 3, "disagree": 0}, "on_each_pair's_order": {"agree": 2, "disagree": 0, "too_close_to_tell": 1}, "mean_difference": -0.97, "mean_absolute_difference_as_percent_of_the_mean_size": 36.0, "mean_absolute_difference_in_changes_between_members_as_percent_of_their_mean_size": 171.2}}}]}